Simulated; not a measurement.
{"formula": "Fe(C3H6O)2(SCN)2", "space_group": "P-1", "property": "phonon spectrum", "method": {"name": "harmonic phonons by finite displacements in r²SCAN+rVV10", "program": "The DFT code for the forces and phonopy 4.13 for the interpolation, with our own scripts for the force constants and sums", "known_error": "In our tests of r²SCAN on magnetic insulators, mostly with a U, the highest optical frequency at Γ, without any longitudinal shift, was typically 1% from the measured one and at worst 35% (17 crystals), and the entropy, which lacks the spins' part, up to 22% too low (4)."}, "notes": ["The force constants are from frozen waves at 8 distinct wavevectors, on a superlattice that is at least 11 Å across.", "The LO–TO splitting is from Born charges and ε∞ found by perturbation theory with PBEsol+U, on the crystal as relaxed in PBEsol+U, with a U of 3.5 eV on Fe, so the longitudinal modes and the highest frequency are less sure than the rest.", "The sums over the modes are given whether or not the crystal survives to each temperature, and leave out anharmonicity, thermal expansion and the spins' part.", "An instability between the calculated wavevectors could be missed, as could a weak one to a uniform strain.", "The Debye temperature is that of a Debye spectrum with the same mean frequency, and can lie far from the usual one, which rests on the sound waves.", "Wavevectors q are in the reciprocal axes of the conventional cell.", "The remaining notes are on the crystal's structure and ground state.", "Without a U, the gap in r²SCAN+rVV10 of a compound with moments on an open d shell can be several times too narrow.", "r²SCAN+rVV10 can choose the wrong magnetic order, or give one to a crystal that really has none."], "caution": "Some of these results are doubtful; see the notes after them.", "structure": {"cell": {"a": 5.646, "b": 7.476, "c": 7.644, "alpha": 108.08, "beta": 100.25, "gamma": 96.9}, "sites": [["N", "2i", 0.24, 0.895, 0.8428], ["H", "2i", 0.0359, 0.5577, 0.7559], ["H", "2i", 0.1505, 0.6199, 0.4453], ["H", "2i", 0.1558, 0.3534, 0.6432], ["H", "2i", 0.3975, 0.5421, 0.1676], ["H", "2i", 0.406, 0.7295, 0.0651], ["H", "2i", 0.4795, 0.7825, 0.3141], ["Fe", "1a", 0, 0, 0], ["C", "2i", -0.0081, 0.4027, 0.6805], ["C", "2i", 0.103, 0.6916, 0.1941], ["C", "2i", 0.3613, 0.6854, 0.1798], ["C", "2i", 0.4136, 0.8583, 0.7847], ["O", "2i", 0.0322, 0.2313, 0.893], ["S", "2i", 0.3421, 0.1925, 0.2914]], "relaxed_in": "r²SCAN+rVV10", "starting_structure": "a measured one from the Crystallography Open Database"}, "values": {"has_imaginary_modes": null, "highest_frequency_cm-1": 3174, "optical_frequencies_at_gamma_cm-1": [57, 65, 72, 99, 108, 112, 116, 121, 129, 138, 139, 144, 150, 152, 158, 162, 168, 177, 189, 189, 193, 202, 224, 236, 236, 282, 413, 418, 463, 467, 477, 482, 494, 495, 545, 545, 818, 820, 826, 826, 876, 879, 920, 921, 1080, 1082, 1099, 1104, 1254, 1262, 1355, 1361, 1373, 1382, 1417, 1421, 1433, 1434, 1444, 1450, 1462, 1472, 1668, 1674, 2125, 2126, 3007, 3007, 3015, 3016, 3067, 3068, 3089, 3089, 3152, 3152, 3174, 3174], "frequencies_at_zone_boundary_cm-1": {"q = (0, 0, 1/2)": [19, 31, 57, 62, 68, 78, 86, 107, 107, 115, 116, 120, 130, 143, 144, 154, 155, 161, 161, 174, 177, 188, 192, 196, 205, 225, 232, 237, 284, 416, 418, 463, 467, 477, 482, 494, 495, 545, 546, 819, 819, 825, 827, 876, 879, 918, 923, 1079, 1082, 1099, 1104, 1254, 1263, 1356, 1364, 1374, 1380, 1419, 1420, 1431, 1438, 1444, 1452, 1462, 1472, 1673, 1678, 2126, 2127, 3007, 3007, 3016, 3016, 3067, 3068, 3089, 3089, 3152, 3152, 3174, 3174], "q = (0, 1/2, 1/2)": [28, 42, 49, 57, 61, 74, 92, 96, 108, 116, 122, 127, 139, 144, 145, 148, 153, 159, 165, 169, 181, 189, 196, 199, 202, 227, 229, 238, 282, 414, 418, 463, 467, 476, 482, 495, 496, 545, 546, 822, 822, 823, 823, 876, 879, 918, 923, 1080, 1082, 1099, 1104, 1254, 1263, 1357, 1363, 1375, 1380, 1416, 1423, 1432, 1437, 1444, 1453, 1462, 1472, 1666, 1692, 2125, 2128, 3007, 3007, 3016, 3017, 3067, 3068, 3089, 3089, 3152, 3152, 3174, 3174], "q = (0, 1/2, 0)": [34, 42, 43, 48, 61, 78, 101, 101, 109, 112, 120, 124, 134, 138, 146, 148, 154, 163, 165, 172, 182, 189, 192, 199, 202, 228, 234, 241, 282, 414, 417, 462, 466, 477, 483, 495, 496, 545, 546, 822, 822, 823, 824, 876, 879, 920, 921, 1080, 1082, 1100, 1104, 1254, 1263, 1356, 1361, 1374, 1382, 1418, 1421, 1433, 1434, 1444, 1451, 1463, 1472, 1668, 1681, 2125, 2126, 3007, 3008, 3015, 3017, 3067, 3068, 3089, 3089, 3152, 3152, 3174, 3174], "q = (1/2, 0, 0)": [36, 61, 66, 72, 83, 96, 96, 106, 114, 115, 122, 129, 133, 143, 144, 152, 160, 163, 167, 180, 181, 187, 189, 202, 207, 223, 227, 257, 286, 410, 416, 450, 473, 473, 480, 499, 499, 542, 544, 812, 817, 822, 825, 872, 874, 920, 924, 1078, 1081, 1101, 1109, 1256, 1265, 1358, 1368, 1370, 1383, 1420, 1423, 1433, 1434, 1440, 1449, 1463, 1467, 1671, 1684, 2134, 2142, 3007, 3008, 3015, 3016, 3068, 3068, 3089, 3089, 3152, 3152, 3174, 3174], "q = (1/2, 0, 1/2)": [39, 51, 58, 82, 85, 94, 97, 106, 111, 119, 125, 126, 131, 140, 147, 155, 157, 162, 168, 176, 183, 188, 191, 201, 207, 224, 227, 254, 286, 413, 413, 450, 472, 474, 481, 498, 500, 542, 544, 813, 817, 823, 824, 872, 874, 922, 922, 1078, 1080, 1102, 1108, 1256, 1266, 1362, 1364, 1373, 1382, 1421, 1423, 1430, 1434, 1444, 1446, 1463, 1468, 1671, 1683, 2135, 2142, 3007, 3007, 3015, 3016, 3067, 3068, 3089, 3089, 3152, 3153, 3174, 3174], "q = (1/2, 1/2, 1/2)": [54, 57, 60, 75, 86, 92, 98, 105, 111, 112, 127, 131, 134, 140, 140, 152, 162, 163, 167, 176, 184, 186, 197, 202, 204, 224, 230, 256, 286, 412, 413, 450, 472, 474, 482, 498, 498, 542, 543, 812, 817, 823, 823, 872, 874, 922, 922, 1078, 1081, 1101, 1109, 1256, 1264, 1362, 1364, 1373, 1382, 1423, 1423, 1431, 1434, 1444, 1445, 1462, 1467, 1669, 1686, 2136, 2136, 3007, 3008, 3015, 3016, 3067, 3068, 3089, 3089, 3152, 3152, 3174, 3174], "q = (1/2, 1/2, 0)": [55, 66, 67, 70, 79, 92, 96, 97, 109, 119, 128, 130, 135, 144, 146, 153, 159, 162, 162, 175, 184, 187, 197, 201, 205, 226, 229, 255, 286, 410, 415, 450, 473, 473, 482, 497, 499, 542, 543, 813, 817, 822, 824, 872, 873, 920, 924, 1078, 1081, 1102, 1108, 1255, 1264, 1358, 1368, 1370, 1383, 1421, 1425, 1434, 1435, 1439, 1449, 1462, 1467, 1671, 1685, 2134, 2138, 3007, 3008, 3015, 3016, 3067, 3068, 3089, 3089, 3152, 3152, 3174, 3174]}, "dispersion_cm-1": {"(ζ, 0, 0)": {"ζ = 0": [0, 0, 0, 57, 65, 72, 99, 108, 112, 116, 121, 129, 138, 140, 144, 150, 152, 158, 162, 177, 186, 189, 189, 193, 202, 224, 236, 240, 291, 414, 418, 463, 467, 477, 482, 494, 495, 545, 546, 818, 821, 826, 826, 876, 879, 920, 921, 1080, 1082, 1100, 1104, 1254, 1264, 1355, 1361, 1377, 1382, 1417, 1422, 1433, 1434, 1445, 1450, 1462, 1472, 1668, 1678, 2126, 2145, 3007, 3007, 3015, 3016, 3067, 3068, 3089, 3089, 3152, 3152, 3174, 3174], "ζ = 1/4*": [19, 33, 60, 71, 77, 86, 100, 103, 108, 114, 122, 129, 135, 139, 143, 152, 157, 159, 170, 180, 183, 187, 190, 195, 204, 224, 232, 246, 289, 412, 417, 456, 471, 476, 480, 496, 497, 544, 545, 816, 818, 824, 825, 874, 876, 920, 923, 1079, 1082, 1100, 1106, 1255, 1265, 1357, 1364, 1375, 1382, 1418, 1422, 1433, 1435, 1442, 1450, 1462, 1470, 1670, 1681, 2130, 2144, 3007, 3007, 3015, 3016, 3067, 3068, 3089, 3089, 3152, 3152, 3174, 3174], "ζ = 1/2": [36, 61, 66, 72, 83, 96, 96, 106, 114, 115, 122, 129, 133, 143, 144, 152, 160, 163, 167, 180, 181, 187, 189, 202, 207, 223, 227, 257, 286, 410, 416, 450, 473, 473, 480, 499, 499, 542, 544, 812, 817, 822, 825, 872, 874, 920, 924, 1078, 1081, 1101, 1109, 1256, 1265, 1358, 1368, 1370, 1383, 1420, 1423, 1433, 1434, 1440, 1449, 1463, 1467, 1671, 1684, 2134, 2142, 3007, 3008, 3015, 3016, 3068, 3068, 3089, 3089, 3152, 3152, 3174, 3174]}, "(0, ζ, 0)": {"ζ = 0": [0, 0, 0, 57, 65, 73, 100, 108, 115, 116, 121, 129, 138, 139, 144, 150, 152, 158, 162, 173, 177, 189, 193, 201, 202, 228, 236, 239, 283, 414, 418, 463, 467, 477, 482, 494, 495, 545, 546, 818, 820, 826, 826, 876, 879, 920, 921, 1080, 1082, 1100, 1104, 1254, 1262, 1356, 1361, 1374, 1382, 1417, 1422, 1433, 1434, 1445, 1450, 1463, 1472, 1668, 1681, 2126, 2126, 3007, 3007, 3016, 3016, 3068, 3068, 3089, 3090, 3152, 3152, 3174, 3174], "ζ = 1/4*": [19, 21, 38, 56, 58, 76, 101, 106, 110, 115, 119, 128, 137, 138, 145, 147, 154, 162, 162, 171, 179, 190, 193, 200, 202, 227, 236, 240, 283, 414, 418, 463, 467, 477, 483, 494, 495, 545, 546, 819, 821, 825, 825, 876, 879, 920, 921, 1080, 1082, 1100, 1104, 1254, 1262, 1356, 1361, 1374, 1382, 1418, 1421, 1433, 1434, 1445, 1451, 1463, 1472, 1668, 1681, 2125, 2126, 3007, 3008, 3016, 3016, 3067, 3068, 3089, 3090, 3152, 3152, 3174, 3174], "ζ = 1/2": [34, 42, 43, 48, 61, 78, 101, 101, 109, 112, 120, 124, 134, 138, 146, 148, 154, 163, 165, 172, 182, 189, 192, 199, 202, 228, 234, 241, 282, 414, 417, 462, 466, 477, 483, 495, 496, 545, 546, 822, 822, 823, 824, 876, 879, 920, 921, 1080, 1082, 1100, 1104, 1254, 1263, 1356, 1361, 1374, 1382, 1418, 1421, 1433, 1434, 1444, 1451, 1463, 1472, 1668, 1681, 2125, 2126, 3007, 3008, 3015, 3017, 3067, 3068, 3089, 3089, 3152, 3152, 3174, 3174]}, "(0, 0, ζ)": {"ζ = 0": [0, 0, 0, 57, 65, 73, 100, 108, 113, 116, 121, 129, 138, 139, 144, 150, 152, 158, 162, 175, 177, 189, 193, 197, 202, 224, 236, 238, 285, 415, 418, 464, 467, 477, 482, 494, 495, 545, 546, 818, 820, 826, 826, 876, 879, 920, 921, 1080, 1082, 1100, 1104, 1254, 1263, 1355, 1361, 1373, 1382, 1417, 1423, 1433, 1434, 1445, 1450, 1462, 1472, 1668, 1681, 2126, 2129, 3007, 3007, 3015, 3016, 3068, 3068, 3089, 3089, 3152, 3152, 3174, 3174], "ζ = 1/4*": [13, 21, 40, 60, 65, 75, 94, 107, 110, 114, 121, 125, 132, 142, 146, 149, 153, 159, 162, 174, 177, 188, 194, 196, 204, 225, 233, 238, 284, 415, 418, 463, 467, 477, 482, 494, 495, 545, 546, 818, 820, 825, 827, 876, 879, 919, 922, 1079, 1082, 1100, 1104, 1254, 1263, 1356, 1362, 1373, 1381, 1418, 1421, 1432, 1436, 1444, 1451, 1462, 1472, 1670, 1680, 2126, 2128, 3007, 3007, 3015, 3016, 3067, 3068, 3089, 3089, 3152, 3152, 3174, 3174], "ζ = 1/2": [19, 31, 57, 62, 68, 78, 86, 107, 107, 115, 116, 120, 130, 143, 144, 154, 155, 161, 161, 174, 177, 188, 192, 196, 205, 225, 232, 237, 284, 416, 418, 463, 467, 477, 482, 494, 495, 545, 546, 819, 819, 825, 827, 876, 879, 918, 923, 1079, 1082, 1099, 1104, 1254, 1263, 1356, 1364, 1374, 1380, 1419, 1420, 1431, 1438, 1444, 1452, 1462, 1472, 1673, 1678, 2126, 2127, 3007, 3007, 3016, 3016, 3067, 3068, 3089, 3089, 3152, 3152, 3174, 3174]}}, "density_of_states": {"bin_width_cm-1": 200, "percent_of_modes": [29, 7, 12, 0, 10, 5, 7, 10, 2, 0, 2, 0, 0, 0, 0, 15]}, "mean_frequency_cm-1": 1042, "mean_frequency_by_element_cm-1": {"N": 569, "H": 1596, "Fe": 171, "C": 779, "O": 484, "S": 235}, "debye_temperature_of_the_mean_frequency_K": 1999, "widest_gap_cm-1": 854, "branch_groups": [{"branches": 25, "range_cm-1": [0, 207], "kinetic_energy_percent": {"C": 30, "H": 23, "S": 18, "O": 12}}, {"branches": 3, "range_cm-1": [223, 257], "kinetic_energy_percent": {"N": 30, "C": 23, "O": 15, "Fe": 14, "S": 14}}, {"branches": 1, "range_cm-1": [282, 295], "kinetic_energy_percent": {"Fe": 61, "S": 23}}, {"branches": 2, "range_cm-1": [409, 419], "kinetic_energy_percent": {"C": 45, "H": 41, "O": 13}}, {"branches": 4, "range_cm-1": [449, 483], "kinetic_energy_percent": {"C": 71, "N": 23}}, {"branches": 2, "range_cm-1": [494, 500], "kinetic_energy_percent": {"H": 46, "C": 44}}, {"branches": 2, "range_cm-1": [542, 549], "kinetic_energy_percent": {"O": 47, "C": 31, "H": 22}}, {"branches": 4, "range_cm-1": [812, 827], "kinetic_energy_percent": {"C": 39, "N": 20, "S": 19, "H": 16}}, {"branches": 2, "range_cm-1": [872, 879], "kinetic_energy_percent": {"H": 73, "C": 25}}, {"branches": 2, "range_cm-1": [918, 924], "kinetic_energy_percent": {"H": 62, "C": 37}}, {"branches": 2, "range_cm-1": [1078, 1082], "kinetic_energy_percent": {"H": 59, "C": 28, "O": 13}}, {"branches": 2, "range_cm-1": [1099, 1109], "kinetic_energy_percent": {"C": 53, "H": 46}}, {"branches": 2, "range_cm-1": [1253, 1266], "kinetic_energy_percent": {"C": 60, "H": 39}}, {"branches": 4, "range_cm-1": [1355, 1383], "kinetic_energy_percent": {"H": 73, "C": 27}}, {"branches": 6, "range_cm-1": [1416, 1453], "kinetic_energy_percent": {"H": 94}}, {"branches": 2, "range_cm-1": [1461, 1472], "kinetic_energy_percent": {"H": 92}}, {"branches": 2, "range_cm-1": [1666, 1697], "kinetic_energy_percent": {"C": 63, "O": 30}}, {"branches": 2, "range_cm-1": [2125, 2153], "kinetic_energy_percent": {"C": 60, "N": 40}}, {"branches": 2, "range_cm-1": [3007, 3008], "kinetic_energy_percent": {"H": 96}}, {"branches": 2, "range_cm-1": [3015, 3017], "kinetic_energy_percent": {"H": 96}}, {"branches": 2, "range_cm-1": [3067, 3068], "kinetic_energy_percent": {"H": 92}}, {"branches": 2, "range_cm-1": [3089, 3090], "kinetic_energy_percent": {"H": 92}}, {"branches": 2, "range_cm-1": [3152, 3153], "kinetic_energy_percent": {"H": 91}}, {"branches": 2, "range_cm-1": [3173, 3174], "kinetic_energy_percent": {"H": 91}}], "zero_point_energy_meV_per_atom": 193.8, "vibrational_free_energy_meV_per_atom": {"50 K": 194, "100 K": 192, "200 K": 184, "298 K": 171, "600 K": 108, "1000 K": -13}, "vibrational_entropy_J_per_K_mol_atoms": {"50 K": 1.7, "100 K": 5.0, "200 K": 10.5, "298 K": 14.7, "600 K": 24.5, "1000 K": 33.7}, "isochoric_heat_capacity_J_per_K_mol_atoms": {"50 K": 3.1, "100 K": 6.4, "200 K": 9.6, "298 K": 11.7, "600 K": 16.3, "1000 K": 19.7}, "isochoric_specific_heat_at_298_K_J_per_g_K": 1.09, "mean_on_site_force_constant_N_per_m": {"N": 617, "H": 222, "Fe": 126, "C": 809, "O": 455, "S": 220}, "rms_displacement_along_one_axis_at_298_K_Å": null, "rms_displacement_along_one_axis_at_0_K_Å": null, "rms_displacement_by_axis_at_298_K_Å": null}, "ground_state": {"method": "r²SCAN+rVV10", "program": "dft", "energy_above_hull_meV_per_atom": 219, "magnetic_order": "ferromagnetic", "kind_of_order_is_decided_in_this_method": false}, "notes_on_the_results": {"notes": ["No mode is imaginary at the wavevectors that were calculated. Between them the interpolation dips to 5i cm⁻¹ in a few modes, which is probably its own error.", "The mode of 19 cm⁻¹ at q = (0, 0, 1/2) is within the calculation's noise of zero, and so might be imaginary.", "The optical frequencies at Γ are without the shift of the longitudinal modes, which takes none above the highest.", "The zone's boundary is listed only where a wave doubles the cell. The softest mode there has 34% of its kinetic energy on C, 23% on S, 18% on Fe and 11% on O. H moves furthest.", "The displacements are unsettled and may be far off, and the sums at 50 to 200 K are less sure than the rest, since they rest on the longest waves, which the interpolation makes too soft.", "The forces are those of its calculated ferromagnetic order at 0 K.", "The dispersion's lines are in the reciprocal axes of the conventional cell, and run from Γ up to the wave that doubles the primitive cell. A point with * is interpolated, which is least sure for the lowest branches, and can make a real mode imaginary. At ζ = 0 the longitudinal modes have their shift for that direction. Here the interpolation may well make the lowest modes too soft.", "The remaining notes are on the crystal's structure and ground state.", "Its volume ends 5% smaller than in the measured structure from which it began. The calculation leaves out thermal and zero-point expansion.", "The magnetic order is undecided, since the lowest states are too close to rank with confidence."]}, "run_times": {"this_property": ["r²SCAN+rVV10 single point, 379 runs (spin-polarised): from 44 s (27 atoms, 288 k-points) to 9.7 min (54 atoms, 144 k-points) on 16 vCPUs, summing to 25 h.", "PBEsol+U single point, 2 runs (27 atoms, 36 k-points, spin-polarised): 6 to 11 s each on 16 vCPUs.", "PBEsol+U search for the lowest filling of the orbitals (27 atoms, 12 k-points, spin-polarised, light settings): 14 s on 4 vCPUs (Intel Xeon).", "PBEsol+U relaxation, 3 runs (27 atoms, spin-polarised): from 14 s (36 k-points, 2 steps) to 27 s (128 k-points, 2 steps) on 16 vCPUs, summing to 68 s.", "PBEsol+U single point with band energies, 3 runs (27 atoms, 128 k-points, spin-polarised): from 10 s (bands at 15 k-points) to 25 s (bands at 53 k-points) on 16 vCPUs, summing to 49 s.", "PBEsol+U DFPT permittivity and Born charges with their ground state (27 atoms, 48 k-points, further k-points of its own for the field's response, spin-polarised): 3.5 min on 16 vCPUs (Intel Xeon).", "phonopy, phonon spectrum and thermal properties from given force constants (27 atoms): 15 s on 4 vCPUs (AMD EPYC).", "phonopy, phonon density of states from given force constants (27 atoms): 6 s on 4 vCPUs (AMD EPYC).", "phonopy, phonon dispersion from given force constants (27 atoms): 2 s on 4 vCPUs (AMD EPYC).", "Together these used 404 vCPU-hours."]}}